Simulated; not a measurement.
{"formula": "Mo2Mn3Co", "space_group": "R-3m", "property": "magnetic moments under pressure", "method": {"name": "r²SCAN, from cells of slightly less and more volume with the shape and atoms relaxed, at 0 K", "program": "dft", "known_error": "In our tests of r²SCAN on three strongly magnetic metals, the net moment's fall with pressure was within 12% of the measured one in two of them, but three times too small in YFe₂, and in 29 crystals whose d ln m/d ln V was 1 or more, another meta-GGA found no magnetic order in half, and typically differed by a factor of two in the rest."}, "notes": ["r²SCAN can give V, Cr or Mn moments that are too large, or that the real metal lacks, and may then make it far too soft. In one test, on ten metals in which a third or more of the atoms were of those elements and had at least 1 μB, three bulk moduli were 24 to 43% below the measured ones, and the rest within 18%.", "The remaining notes are on the crystal's structure and ground state.", "r²SCAN puts the magnetic metals Cr, Fe and Co too low in energy beside many of their compounds, so one that has been made can seem unstable, most of all where that element is among its competing phases.", "r²SCAN can give a metal moments that are too large, or that the real one lacks, and can choose the wrong order."], "caution": "The crystal's structure or ground state is in some doubt; see the notes after the results.", "structure": {"cell": {"a": 4.783, "c": 11.723}, "sites": [["Mo", "6c", 0, 0, 0.3751], ["Mn", "9d", 0.5, 0, 0.5], ["Co", "3a", 0, 0, 0]], "relaxed_in": "r²SCAN", "starting_structure": "a calculated one from the Alexandria database"}, "values": {"log_moment_slope_with_log_volume": 2.3, "hydrostatic_bulk_modulus_GPa": 166}, "ground_state": {"method": "r²SCAN", "program": "dft", "energy_above_hull_meV_per_atom": 218, "magnetic_order": "ferrimagnetic"}, "notes_on_the_results": {"notes": ["With 2% less and more volume (steps of 0.02 in ln V), and the shape and atoms relaxed, in the same magnetic order, the pressure changes by +3.58 and −3.07 GPa, which is a bulk modulus of 166 GPa. Each 1% of volume changes a by 0.39% and c by 0.21%.", "The integral of the spin density's size, which is 1.57 μB per atom, changes by −4.50% when squeezed and by +4.69% when stretched, so d ln m/d ln V is 2.30. The net moment changes by −0.157 and +0.213 μB per formula unit.", "The remaining notes are on the crystal's structure and ground state.", "A non-collinear magnetic order, of which none was calculated, is likely to be lower.", "In its magnetic order, a distortion strains the crystal by up to 1.2%, which is averaged out in the structure that is given."]}, "run_times": {"this_property": ["r²SCAN relaxation in a fixed cell, 9 runs (6 atoms, 1,080 k-points, spin-polarised): from 24 s (2 steps) to 42 s (3 steps) on 16 vCPUs (AMD EPYC), summing to 4.5 min."]}}